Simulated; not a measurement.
{"formula": "GdPdBi", "space_group": "F-43m", "property": "lattice thermal conductivity", "of": {"temperature_K": 300}, "method": {"name": "the phonons' Boltzmann equation with three-phonon, four-phonon and isotope scattering but none by spins, and wave-like tunnelling between branches, on forces from r²SCAN+rVV10", "program": "The DFT code, phono3py 4.13 and FourPhonon 1.3, with our own scripts for the force constants", "known_error": "In our test of r²SCAN near 300 K on 44 crystals that are bonded in three dimensions, it lay typically 13% above single crystals' measured values and 50% above polycrystals', and one in ten was off by a factor of 2. None of those was a metal or a magnet, or held hydrogen."}, "notes": ["The crystal is taken as perfectly ordered, and any mixing of its elements on one kind of site, as in a solid solution, would usually lower the conductivity, and greatly if their masses differ widely.", "The conductivity is a mean over directions, for the perfect lattice as it is at 0 K, whether or not that survives to this temperature.", "The force constants were fitted to the forces in 78 randomly displaced supercells, without the long-range forces of Born charges, for which the crystal's gap in r²SCAN+rVV10 is too narrow.", "The strongest bonds set the cubic forces' share, which says little of a loosely held atom.", "The carriers' medians are weighted by the heat that each mode carries, and that of the free path needn't be the product of the other two. These medians follow whichever modes still carry the heat, so more scattering can raise them.", "Branches are counted from the lowest at each wavevector.", "The phonons' mesh has 4,913 wavevectors, and a listed mode's share of the heat is that of all its equivalent wavevectors together. The modes nearest Γ also stand for the longer waves that the mesh misses, so their shares, and those of the lowest frequencies, depend on the mesh.", "Tunnelling between branches is in the conductivity, and is left out of the shares of the heat and of the medians.", "The grains' walls are taken to scatter every phonon.", "The heat capacity and the diffusivity too are the vibrations' alone.", "Wavevectors q are in the reciprocal axes of the conventional cell.", "The vibrations are calculated without spin–orbit coupling, which can shift them with such heavy atoms.", "The remaining notes are on the crystal's structure and ground state.", "The ground state's two gaps alone don't show whether spin–orbit coupling has inverted the bands.", "Without spin–orbit coupling, the gap in r²SCAN+rVV10 of a compound of Pb, Bi or Po can be far wider than the real one, as it is in PbTe and Bi₂Te₃.", "With spin–orbit coupling a gap in r²SCAN+rVV10 is usually too narrow, unless the bands are inverted, so it needn't be nearer the real one than the gap without.", "r²SCAN+rVV10 can choose the wrong magnetic order, or give one to a crystal that really has none."], "structure": {"cell": {"a": 6.694}, "sites": [["Gd", "4a", 0, 0, 0], ["Pd", "4c", 0.25, 0.25, 0.25], ["Bi", "4b", 0.5, 0.5, 0.5]], "relaxed_in": "r²SCAN+rVV10", "starting_structure": "a calculated one from the Materials Project"}, "values": {"conductivity_W_per_m_K": 6.7, "isotopically_pure_conductivity_W_per_m_K": 6.8, "conductivity_in_100_nm_grains_W_per_m_K": 4.3, "frequency_below_which_heat_is_carried_in_100_nm_grains_cm-1": {"50%": 67, "90%": 115}, "percent_of_heat_by_the_lowest_three_branches_in_100_nm_grains": 74, "lattice_thermal_diffusivity_mm2_per_s": 4.1, "isochoric_heat_capacity_MJ_per_m3_K": 1.62, "heat_carriers": {"median_free_path_nm": 32, "median_speed_km_per_s": 1.8, "median_lifetime_ps": 14, "percent_of_heat_capacity_that_carries_half_the_heat": 2.7}, "frequency_below_which_heat_is_carried_cm-1": {"50%": 55, "90%": 110}, "percent_of_heat_by_frequency_cm-1": {"0 to 20": 20, "20 to 40": 18, "40 to 60": 17, "60 to 80": 17, "80 to 100": 13, "100 to 120": 10, "over 120": 5}, "percent_of_heat_by_branch": {"1": 22, "2": 24, "3": 35, "4": 5, "5": 4, "6": 8, "7 to 9": 1}, "modes_that_carry_the_most_heat": [{"branch": 3, "at": "q = (1/17, 1/17, 1/17)", "equivalent_wavevectors": 8, "frequency_cm-1": 19, "speed_km_per_s": 3.7, "lifetime_ps": 160, "percent_of_heat": 5.5}, {"branch": 3, "at": "q = (2/17, 0, 0)", "equivalent_wavevectors": 6, "frequency_cm-1": 22, "speed_km_per_s": 3.7, "lifetime_ps": 150, "percent_of_heat": 3.4}, {"branch": 1, "at": "q = (1/17, 1/17, 1/17)", "equivalent_wavevectors": 8, "frequency_cm-1": 10, "speed_km_per_s": 2.0, "lifetime_ps": 290, "percent_of_heat": 2.7}, {"branch": 2, "at": "q = (1/17, 1/17, 1/17)", "equivalent_wavevectors": 8, "frequency_cm-1": 10, "speed_km_per_s": 2.0, "lifetime_ps": 290, "percent_of_heat": 2.7}, {"branch": 3, "at": "q = (3/17, 1/17, 1/17)", "equivalent_wavevectors": 24, "frequency_cm-1": 36, "speed_km_per_s": 3.5, "lifetime_ps": 36, "percent_of_heat": 2.3}, {"branch": 3, "at": "q = (2/17, 2/17, 0)", "equivalent_wavevectors": 12, "frequency_cm-1": 30, "speed_km_per_s": 3.6, "lifetime_ps": 53, "percent_of_heat": 1.9}, {"branch": 1, "at": "q = (2/17, 0, 0)", "equivalent_wavevectors": 6, "frequency_cm-1": 12, "speed_km_per_s": 1.9, "lifetime_ps": 250, "percent_of_heat": 1.6}, {"branch": 2, "at": "q = (2/17, 0, 0)", "equivalent_wavevectors": 6, "frequency_cm-1": 12, "speed_km_per_s": 1.9, "lifetime_ps": 250, "percent_of_heat": 1.6}], "heat_capacity_weighted_anharmonic_linewidth_percent_of_frequency": 0.78, "cubic_forces_at_classical_thermal_displacements_percent_of_harmonic": 17, "four_phonon_percent_of_heat_carrying_phonons_scattering": 9, "tunnelling_percent_of_conductivity": 1}, "ground_state": {"method": "r²SCAN+rVV10", "program": "dft", "energy_above_hull_meV_per_atom": 0, "magnetic_order": "antiferromagnetic"}, "notes_on_the_results": {"notes": ["The forces are those of the antiferromagnetic state that was calculated, at 0 K. Its spins then have less symmetry than the crystal, so the fit averages the force constants over their domains, and misses the harmonic forces by 0.7%. Heat that the spins carry is left out, and so is their scattering of phonons. That scattering would lower the lattice's part, above all where the spins are disordered. In our test at 300 K, MnF₂, MnO and MnTe, and NiO and Fe₂O₃ with a U, came out at 0.7 to 1.4 times their measured conductivities, but Cr₂O₃ at 3.4 times.", "The conductivity would be 12% higher without four-phonon scattering, and 2% lower in the relaxation-time approximation.", "Our own correction for the longest sound waves, which phono3py's mesh samples poorly, gives 8% of the conductivity.", "By the fitted force constants, the lowest optical mode at Γ is 121 cm⁻¹, with 55% of its kinetic energy on Bi, 32% on Gd and 12% on Pd; and the lowest mode of the waves that double the cell, at L, is 64 cm⁻¹, moving the atoms mostly across the wavevector, with 37% of its kinetic energy on Pd, 37% on Bi and 26% on Gd. A mode can be low because its atoms are heavy, so these shares needn't show which atom is held most loosely.", "A separate calculation of its harmonic spectrum, by frozen waves, found no imaginary mode at its own wavevectors."]}, "run_times": {"this_property": ["Drawing of randomly displaced supercells: 1 s on 4 vCPUs (AMD EPYC).", "r²SCAN+rVV10 single point, 82 runs (spin-polarised): from 23 s (18 atoms, 3×3×3 k-mesh) to 2.6 min (30 atoms, 80 k-points) on 16 vCPUs (AMD EPYC), summing to 75 min.", "phono3py and FourPhonon, phonon Boltzmann transport with three-phonon scattering and randomly sampled four-phonon processes, after a fit of force constants to given forces (3 atoms, 4,913 three-phonon q-points): 68 s on 16 vCPUs (AMD EPYC).", "Together these used 20 vCPU-hours."]}}